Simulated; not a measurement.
{"formula": "HfMoO4", "space_group": "I4_1/amd", "property": "electronic permittivity and Born charges", "method": {"name": "HSE06 perturbation theory, with the ions held, on the structure from r²SCAN+U (U = 2.7 eV on Mo), in its magnetic order", "program": "dft", "known_error": "In our tests of HSE06 on 15 magnetic insulators, beside four in which it gave no value or didn't finish, the electronic permittivity was typically 6% from the measured one, and no crystal's mean error was much over 10%, except in two compounds of Eu, whose values were 20 and 51% too high, but no tested crystal had a moment on a 4d or 5d metal."}, "notes": ["The indices and the reflectance, at normal incidence, hold well below the gap and above the vibrations, and the polarisability is by Clausius and Mossotti's relation. A single permittivity is a mean over directions, and the single index and the reflectance follow from the mean electronic permittivity. The principal indices are listed lowest first, and the birefringence is their spread.", "Tensors have x along a and y in the plane of a and b, and a Born tensor is that of the atom at its site's listed position, with a row for each direction of the field.", "The values leave out spin–orbit coupling.", "The remaining notes are on the crystal's structure and ground state.", "The gap in r²SCAN+U may be too narrow, but a U on Mo or W can also open a gap in a crystal that is really a metal.", "r²SCAN+U can choose the wrong magnetic order, or give one to a crystal that really has none."], "caution": "Some of these results are doubtful; see the notes after them.", "structure": {"origin_choice": 2, "cell": {"a": 5.002, "c": 10.005}, "sites": [["Hf", "4a", 0, 0.75, 0.125], ["Mo", "4b", 0, 0.25, 0.375], ["O", "16f", 0.2544, 0, 0]], "relaxed_in": "r²SCAN+U (U = 2.7 eV on Mo)", "starting_structure": "a calculated one from the Alexandria database"}, "values": {"electronic_permittivity": 5.61, "refractive_index": 2.37, "principal_refractive_indices": [2.358, 2.358, 2.387], "birefringence": 0.029, "reflectance_below_the_gap": 0.165, "electronic_polarisability_Å3_per_formula_unit": 9.05, "electronic_permittivity_tensor": [[5.56, 0, 0], [0, 5.56, 0], [0, 0, 5.7]], "born_charges_e": [{"site": "Hf", "mean": 5.53, "tensor": [[5.7, 0, 0], [0, 5.7, 0], [0, 0, 5.2]]}, {"site": "Mo", "mean": 5.1, "tensor": [[4.93, 0, 0], [0, 4.93, 0], [0, 0, 5.42]]}, {"site": "O", "mean": -2.66, "tensor": [[-2.68, 0, 0], [0, -2.63, -0.29], [0, -0.23, -2.66]]}]}, "ground_state": {"method": "r²SCAN+U", "program": "dft", "energy_above_hull_meV_per_atom": 50, "magnetic_order": "ferromagnetic"}, "notes_on_the_results": {"notes": ["The structure's stability wasn't tested in HSE06. In r²SCAN+U a vibration at Γ is imaginary, at 56i cm⁻¹.", "The remaining notes are on the crystal's structure and ground state.", "The gap depends on the magnetic order: on the k-points of the final runs in r²SCAN+U, an order with opposed spins at +1.9 meV per Mo has a gap about 0.4 eV wider than the given order's.", "A U works against bonds between atoms of Mo or W, and favours moments in their place. In this crystal, atoms of Mo or W have moments, and their polyhedra share edges or faces. Not all such neighbours really bond. But if these do, their moments, their couplings and the gap may be false, and a form with shorter bonds may be more stable. An oxide may also seem much more stable than it is: of 36 with such moments, the U lowered the energy above the hull in 28, and by over 100 meV per atom in 11."]}, "run_times": {"this_property": ["HSE06 single point (12 atoms, 16 k-points, spin-polarised): 27 s on 16 vCPUs (Intel Xeon).", "HSE06 DFPT permittivity and Born charges with their ground state (12 atoms, 16 k-points, further k-points of its own for the field's response, spin-polarised): 5.5 min on 16 vCPUs (Intel Xeon).", "Together these used 96 vCPU-minutes."]}}